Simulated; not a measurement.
{"subject": "A step of wet etching: the Ti–O bond of Ti(OH)₃–OTi(OH)₃, attacked in water by H₃O⁺ (hydrolysis), with 6 further water molecules", "context": "The cluster is a free molecule that stands for one site of TiO₂, with no lattice to hold it. A metal starts with at most four neighbours here, fewer than it has in many solids, and so may react far more easily than its film. Its levels include its uptake of water, which is taken to be fast, so they aren't like for like with a nonmetal's. It can take up only the case's own few waters, which it shares with any second metal, so it may still have too few. The etchant is met in acid baths. Clusters and etchants are crossed systematically, so this needn't be a workable etch, and one step's rate isn't a film's etch rate.", "cluster_smiles": "[OH][Ti]([OH])([OH])[O:2][Ti:1]([OH])([OH])[OH]", "etchant_smiles": "[OH3+:3]", "numbered_atoms": "1 is the centre, 2 leaves it, and 3 or an atom like it attacks. Protons on N, O, S and halogens are free to move, so the names are of the starting forms.", "total_charge": 1, "method": {"search": "A learned potential (OrbMol-v2), with a correction for the solvent that we fitted to DFT, searched at random for the complexes, intermediates and saddles, with protons passing directly or by way of the other molecules. It kept only paths on which the named etchant breaks the named bond, though a water may bind the centre too, and which leave the cluster's other bonds whole. So an attack by another of the molecules, on another bond or on a capping group may be faster. It also left out structures with a further bridge to a metal, which can be much lower. Most of that search ran on a quicker network that we taught to copy the potential, which then refined the lowest. A second search tried more of the waters on each metal, and other ways of sharing them and their protons, at the minima and saddles of the likelier paths, and a third did so again at those that then seemed to decide the barrier. DFT converged those that seemed clearly lower, and ωB97M-V chose among them. B3LYP-D4 binds each of a metal's ligands about 10 kJ/mol more weakly than ωB97M-V. That, and its liking for H₃O⁺, were then allowed for in choosing those forms, the paths and the side wells. All structures are closed shells, so no path by way of radicals, or of the solid's own electrons and holes, was searched.", "structures_and_vibrations": "B3LYP-D4 in PySCF, in a C-PCM continuum of water with SMD's radii (but at least 2 Å for metals), then converged the lowest candidates, followed each saddle downhill to both its ends by relaxations in short steps, and gave the vibrations, by differences of its forces. Its basis is def2-SVP on H to F, and def2-TZVP on heavier atoms without the main groups' f functions, with diffuse functions on N, chalcogens and halogens. Every structure, vibration and energy here is from DFT or beyond. ", "energies": "Final energies are single points by PySCF, in the def2-TZVPD basis with density fitting, in SMD's continuum of water at 25 °C, with SMD18's radii for Br and I and at least 2 Å for each metal. Elements past Kr have def2's scalar-relativistic core potentials, and there is no other relativity, no spin–orbit coupling and no counterpoise correction. The second continuum is C-PCM, with 1.2 times the van der Waals radii (1.32 Å for H, and at least 2.4 Å for metals) and no surface tensions. The values in a vacuum are on the same structures. There most ions with two or more negative charges don't bind their last electrons, which only the basis holds in. CCSD(T) is a composite estimate of its basis limit in a vacuum, with ωB97M-V's solvation energy added: Hartree–Fock in quadruple zeta, MP2's correlation extrapolated from triple and quadruple zeta (both by PySCF), and Psi4's DLPNO-CCSD(T) less its local MP2 in triple zeta, with its normal cut-offs, but for a tight one on pairs and looser ones on triples. The bases are jun-cc-pV(n+d)Z for H, B to F and Al to Cl, cc-pwCVnZ for the d block, and aug-cc-pwCVnZ less its highest diffuse shell for the heavier p block, with core potentials from Cu on. The d block's outer cores and the heavier p block's d shells are correlated, and other cores are frozen. On 14 small reactions of ours, the local approximation was 0.014 eV (0.6% of their mean size) from canonical CCSD(T) on average, and at most 0.04 eV (3%), and bound every complex a little too weakly.", "charges_and_bond_orders": "Charges, Wiberg's bond orders (both in intrinsic atomic orbitals) and frontier levels are ωB97M-V's in SMD. Atoms are numbered by their lines in that point's own structure, and angles are in degrees.", "free_energies": "A free energy adds to each method's energy the zero-point and thermal terms of a rigid rotor and harmonic oscillator, with Grimme's free-rotor entropy for soft modes, at 1 mol/L. Each state is the lowest arrangement that was found for it, with no symmetry number or entropy of conformers, so values are for one bond. Changes of conformer and of hydrogen bonds, the moves of protons away from an intermediate's centre or within the reactants' and products' complexes, and a metal's uptake of water are all taken to be fast.", "barriers_and_rates": "The barrier is the largest rise in free energy along the path, from the separate reactants, their complex, or any intermediate that is reached before that rise's top. B3LYP-D4, with estimated thermal terms, judges which minima off the path are so reached. But where such a minimum seemed deep enough to raise the barrier, and its way in lay within about 30 kJ/mol of that top, ωB97M-V at 25 °C settles it for all methods. Every method's barrier is along the path that is lowest by ωB97M-V, which needn't be its own lowest. Rates are Eyring's, with no tunnelling or recrossing. The continuum is that of pure water at 25 °C at every temperature, which is a rough stand-in for a hot or concentrated bath, and its own entropy is counted in the energy. Bringing molecules together costs a gas's entropy here, so a barrier from the separate reactants probably grows too fast with temperature, by roughly 15 kJ/mol in 100 K, and these rates give no reliable activation energy."}, "known_errors": "These calculations missed their check against measurements, in every method. On 31 measured rates of molecules in water, ωB97M-V's barriers are 13 kJ/mol (17%) off on average, which is over a hundredfold in rate. It orders 49 of 53 clearly different pairs of molecules' rates rightly, but its differences are about as far off as the measured ones are large. Against 19 etch rates of Si, Ge and their compounds, each taken as one site's barrier, it's 27 kJ/mol (30%) off, and orders only 16 of 21 clear pairs rightly, so it doesn't predict selectivities. Its 22 activation energies are 30 kJ/mol (51%) too low on average. No molecule tested an oxidation, fluoride's attack on Si, or any bond of Si or Ge but Si–O, and nothing tested HfO₂, ZrO₂, a low-k film or any III–V compound but AlN. For metals, ωB97M-V's barriers are 15 kJ/mol (29%) too low on average for eight exchanges on dissolved Al and Ga. Against nine etch rates of metals' oxides they are 44 (54%) too low, and order only 8 of 14 clear pairs rightly. Water's own path also runs in such a bath, so a barrier above water's doesn't mean that this etchant slows the step. In our own tests, three new searches in place of the one, with an earlier and less thorough way of following them up, moved 102 barriers by 4 kJ/mol (6%) on average, 13 of them by over 10, and by at most 26. Converging and vibrating the structures again in a triple-zeta basis on every atom moved 21 smaller cases' barriers by 1.2 kJ/mol (1.4%) on average, and by at most 4. The forces leave out the grid's response. Adding it, on a finer grid, moved 34 structures' free energies by 0.3 kJ/mol on average (0.4% of a typical barrier), and by at most 3.", "separate_reactants": {"about": "The zero of every level is the cluster alone at 1 mol/L, and the etchant together with its waters at 1 mol/L, each in the continuum. Its metal has taken up no more water there, so the other levels include any that it then binds. The etchant's waters are arranged as in a further search, for forms with fewer hydrogen bonds, whose softer vibrations lower the free energy. ", "cluster": {"centre": "Ti6", "centre's_charge": 1.53, "centre's_neighbours": [{"atoms": "Ti6–O5", "group": "O(Ti), which leaves", "length_ang": 1.803, "bond_order": 0.99, "charge": -0.75, "hydrogen_bonds_accepted": 0}, {"atoms": "Ti6–O7", "group": "OH", "length_ang": 1.813, "bond_order": 0.99, "charge": -0.79, "hydrogen_bonds_accepted": 0, "angle_from_the_leaving_atom": 113}, {"atoms": "Ti6–O8", "group": "OH", "length_ang": 1.843, "bond_order": 0.87, "charge": -0.8, "hydrogen_bonds_accepted": 1, "angle_from_the_leaving_atom": 102}, {"atoms": "Ti6–O9", "group": "OH", "length_ang": 1.822, "bond_order": 0.96, "charge": -0.8, "hydrogen_bonds_accepted": 0, "angle_from_the_leaving_atom": 112}], "highest_filled_eV": -11.124, "lowest_empty_eV": 0.459}, "etchant_with_its_waters": {"molecules": "H₃O⁺ + 6 H₂O", "highest_filled_eV": -11.662, "imaginary_modes_counted_as_real_per_cm": ["61i", "9i"]}}, "mechanism": "hydrolysis, in which the metal's uptake of water isn't counted as a step of its own", "lowest_path_found": [{"point": "the reactants' complex", "molecules": "Ti₂H₁₅O₁₁⁺ + 3 H₂O", "free_energy_at_25_C_kJ_per_mol": {"ωB97M-V": -39.6, "PBE0-D3(BJ)": -13.7, "r²SCAN-D4": -35.6, "LC-ωPBE-D3(BJ)": -27.5, "ωB97M-V in C-PCM": -45.9}, "energy_without_thermal_terms_by_ωB97M-V_kJ_per_mol": -148.5, "centre": "Ti6", "centre's_charge": 1.49, "centre's_neighbours": [{"atoms": "Ti6–O5", "group": "O(Ti), which leaves", "length_ang": 1.941, "bond_order": 0.61, "charge": -0.68, "hydrogen_bonds_accepted": 0}, {"atoms": "Ti6–O7", "group": "OH", "length_ang": 1.833, "bond_order": 0.99, "charge": -0.77, "hydrogen_bonds_accepted": 0, "angle_from_the_leaving_atom": 97}, {"atoms": "Ti6–O8", "group": "OH₂", "length_ang": 2.269, "bond_order": 0.24, "charge": -0.74, "hydrogen_bonds_accepted": 0, "angle_from_the_leaving_atom": 82}, {"atoms": "Ti6–O9", "group": "OH", "length_ang": 1.837, "bond_order": 0.98, "charge": -0.77, "hydrogen_bonds_accepted": 0, "angle_from_the_leaving_atom": 163}, {"atoms": "Ti6–O13", "group": "OH", "length_ang": 1.919, "bond_order": 0.7, "charge": -0.79, "hydrogen_bonds_accepted": 2, "angle_from_the_leaving_atom": 88}, {"atoms": "Ti6–O16", "group": "OH₂", "length_ang": 2.179, "bond_order": 0.3, "charge": -0.72, "hydrogen_bonds_accepted": 0, "angle_from_the_leaving_atom": 82}]}, {"point": "saddle 1", "what": "Between the two ends of its descents, Ti6–O5 breaks.", "unstable_mode_per_cm": "53i", "that_mode_mostly_changes": ["O5–Ti6"], "free_energy_at_25_C_kJ_per_mol": {"ωB97M-V": 12.7, "PBE0-D3(BJ)": 36.7, "r²SCAN-D4": 23.5, "LC-ωPBE-D3(BJ)": 15.9, "ωB97M-V in C-PCM": 9.2}, "energy_without_thermal_terms_by_ωB97M-V_kJ_per_mol": -97.0, "centre": "Ti6", "centre's_charge": 1.41, "centre's_neighbours": [{"atoms": "Ti6–O5", "group": "O(Ti), which leaves", "length_ang": 2.967, "bond_order": 0.05, "charge": -0.66, "hydrogen_bonds_accepted": 1}, {"atoms": "Ti6–O7", "group": "O", "length_ang": 1.644, "bond_order": 1.94, "charge": -0.69, "hydrogen_bonds_accepted": 0, "angle_from_the_leaving_atom": 164}, {"atoms": "Ti6–O8", "group": "OH₂", "length_ang": 2.163, "bond_order": 0.3, "charge": -0.72, "hydrogen_bonds_accepted": 0, "angle_from_the_leaving_atom": 59}, {"atoms": "Ti6–O12", "group": "OH", "length_ang": 1.914, "bond_order": 0.71, "charge": -0.82, "hydrogen_bonds_accepted": 1, "angle_from_the_leaving_atom": 79}, {"atoms": "Ti6–O13", "group": "OH", "length_ang": 1.936, "bond_order": 0.65, "charge": -0.82, "hydrogen_bonds_accepted": 2, "angle_from_the_leaving_atom": 87}, {"atoms": "Ti6–O15", "group": "OH₂", "length_ang": 2.153, "bond_order": 0.31, "charge": -0.73, "hydrogen_bonds_accepted": 0, "angle_from_the_leaving_atom": 74}]}, {"point": "the products' complex", "molecules": "TiH₈O₆ + TiH₉O₆⁺ + 2 H₂O", "free_energy_at_25_C_kJ_per_mol": {"ωB97M-V": -3.1, "PBE0-D3(BJ)": 23.1, "r²SCAN-D4": -0.8, "LC-ωPBE-D3(BJ)": 11.0, "ωB97M-V in C-PCM": -8.9}, "energy_without_thermal_terms_by_ωB97M-V_kJ_per_mol": -95.9, "centre": "Ti6", "centre's_charge": 1.5, "centre's_neighbours": [{"atoms": "Ti6–O5", "group": "OH(Ti), which leaves", "length_ang": 3.912, "bond_order": 0, "charge": -0.79, "hydrogen_bonds_accepted": 2}, {"atoms": "Ti6–O7", "group": "OH₂", "length_ang": 2.145, "bond_order": 0.33, "charge": -0.73, "hydrogen_bonds_accepted": 0}, {"atoms": "Ti6–O8", "group": "OH₂", "length_ang": 2.157, "bond_order": 0.32, "charge": -0.74, "hydrogen_bonds_accepted": 0}, {"atoms": "Ti6–O9", "group": "OH", "length_ang": 1.839, "bond_order": 0.96, "charge": -0.78, "hydrogen_bonds_accepted": 0}, {"atoms": "Ti6–O12", "group": "OH", "length_ang": 1.839, "bond_order": 0.96, "charge": -0.79, "hydrogen_bonds_accepted": 0}, {"atoms": "Ti6–O13", "group": "OH₂", "length_ang": 2.198, "bond_order": 0.29, "charge": -0.73, "hydrogen_bonds_accepted": 0}, {"atoms": "Ti6–O16", "group": "OH", "length_ang": 1.827, "bond_order": 1.01, "charge": -0.76, "hydrogen_bonds_accepted": 0}]}], "barrier": {"at_25_C_kJ_per_mol": {"ωB97M-V": 52.3, "PBE0-D3(BJ)": 50.4, "r²SCAN-D4": 59.2, "LC-ωPBE-D3(BJ)": 43.4, "ωB97M-V in C-PCM": 55.1}, "range_over_the_methods_kJ_per_mol": 15.8, "that_range_as_percent_of_ωB97M-V's_barrier": 30, "by_ωB97M-V_it_runs": "from the reactants' complex to saddle 1", "its_parts_by_ωB97M-V_kJ_per_mol": {"energy_in_a_vacuum": 68.6, "the_continuum": -17.1, "zero_point_energy": 2.7, "thermal_enthalpy": -1.5, "minus_T_times_entropy": -0.5}, "the_same_rise_by_the_structures'_B3LYP-D4_kJ_per_mol": 33.0}, "rates": [{"celsius": 25, "barrier_by_ωB97M-V_kJ_per_mol": 52.3, "log10_of_the_rate_per_second_with_1_mol_per_L_of_etchant": {"ωB97M-V": 3.6, "PBE0-D3(BJ)": 4.0, "r²SCAN-D4": 2.4, "LC-ωPBE-D3(BJ)": 5.2, "ωB97M-V in C-PCM": 3.1}}, {"celsius": 80, "barrier_by_ωB97M-V_kJ_per_mol": 52.4, "log10_of_the_rate_per_second_with_1_mol_per_L_of_etchant": {"ωB97M-V": 5.1, "PBE0-D3(BJ)": 5.3, "r²SCAN-D4": 4.1, "LC-ωPBE-D3(BJ)": 6.4, "ωB97M-V in C-PCM": 4.7}}, {"celsius": 160, "barrier_by_ωB97M-V_kJ_per_mol": 53.0, "log10_of_the_rate_per_second_with_1_mol_per_L_of_etchant": {"ωB97M-V": 6.6, "PBE0-D3(BJ)": 4.2, "r²SCAN-D4": 5.7, "LC-ωPBE-D3(BJ)": 6.7, "ωB97M-V in C-PCM": 6.2}}], "net_reaction": {"about": "That bond's reaction with the neutral reagent, between separate molecules in the continuum with no explicit water, each at 1 mol/L but for water, which is pure. Against eight measured equilibria, ωB97M-V's net reactions are 28 kJ/mol (109%) too favourable for the four in which HF replaces a borate's OH, and 6 (47%) off on average for the rest.", "smiles": "O + [OH][Ti]([OH])([OH])[O][Ti]([OH])([OH])[OH] >> [OH][Ti]([OH])([OH])[OH] + [OH][Ti]([OH])([OH])[OH]", "free_energy_at_25_C_kJ_per_mol": {"ωB97M-V": 10.6, "PBE0-D3(BJ)": 14.3, "r²SCAN-D4": 14.1, "LC-ωPBE-D3(BJ)": 12.0, "CCSD(T)": 25.3, "ωB97M-V in C-PCM": 9.7}, "energy_without_thermal_terms_by_ωB97M-V_kJ_per_mol": 41.7}, "starts_in_the_search": 11398, "series": ["M(OH)₃–OM(OH)₃, in which what changes is the element M", "Ti(OH)₃–OTi(OH)₃ with each etchant"], "structures_ang": {"the separate cluster": ["O -1.790 0.089 1.139", "Ti -1.067 1.429 0.166", "O -0.587 2.858 1.194", "O -2.197 2.038 -1.131", "O 0.405 0.627 -0.563", "Ti 1.207 -0.985 -0.468", "O 2.856 -0.917 0.282", "O 0.030 -1.947 0.574", "O 1.415 -1.752 -2.107", "H -1.312 -0.775 1.121", "H -0.229 2.789 2.094", "H -2.827 1.477 -1.610", "H 3.134 -0.312 0.989", "H 0.258 -2.747 1.076", "H 0.703 -1.872 -2.757"], "the reactants' complex": ["O 0.355 -1.962 1.360", "Ti -0.918 -0.745 0.169", "O -2.133 0.587 -0.470", "O -1.551 -2.250 -0.698", "O 0.416 -0.198 -0.804", "Ti 1.600 1.261 -1.291", "O 3.051 0.222 -1.708", "O -0.292 2.482 -1.009", "O 2.258 2.845 -1.945", "O 2.645 -0.719 1.891", "O -2.429 -1.155 1.741", "O -1.943 0.500 -3.201", "O 1.908 1.561 0.579", "O -0.344 0.744 1.721", "O -1.190 -2.892 3.433", "O 0.681 0.933 -3.239", "H -0.032 -2.366 2.170", "H -2.999 0.724 -0.058", "H -0.990 -2.709 -1.342", "H 3.086 -0.717 -1.467", "H -1.083 1.915 -0.809", "H -2.133 -1.781 2.447", "H -0.306 0.750 -3.250", "H 3.407 -1.135 1.460", "H -0.532 3.013 -1.783", "H -2.787 -0.379 2.201", "H 1.804 3.673 -2.160", "H -1.453 -3.826 3.467", "H -2.180 -0.385 -3.517", "H 2.330 2.394 0.837", "H 1.229 -1.541 1.606", "H -0.173 0.371 2.599", "H 0.515 1.158 1.423", "H -2.130 0.488 -2.229", "H -1.018 -2.636 4.353", "H 0.833 1.645 -3.879", "H 2.499 0.131 1.404"], "saddle 1": ["O -1.956 -1.730 -0.993", "Ti -0.218 -1.484 0.207", "O 0.755 -2.844 -1.649", "O -0.532 -3.163 0.952", "O -0.752 -0.384 1.328", "Ti 0.646 2.219 1.591", "O 1.262 3.629 2.170", "O -0.198 1.221 3.314", "O 3.421 -2.175 -1.256", "O 1.766 -1.329 0.735", "O -2.031 2.763 -1.071", "O 2.120 1.003 1.701", "O 0.585 2.317 -0.341", "O -3.142 0.396 -2.108", "O -1.455 2.679 1.498", "O 0.198 -0.059 -1.343", "H -2.654 -2.287 -0.613", "H 0.583 -3.787 -1.505", "H -0.940 -3.230 1.829", "H 0.457 0.927 3.968", "H -0.521 0.403 2.849", "H 4.121 -2.818 -1.059", "H -4.105 0.382 -1.979", "H 2.456 -1.578 0.072", "H 2.000 -0.416 1.128", "H -2.416 1.938 -1.439", "H -1.056 2.619 -1.078", "H 1.733 -2.754 -1.646", "H 2.917 1.231 2.201", "H 1.227 2.891 -0.786", "H 0.415 0.872 -1.018", "H -2.403 -0.935 -1.397", "H -3.021 0.369 -3.072", "H -1.859 2.688 0.581", "H -2.078 2.232 2.092", "H 0.844 -0.292 -2.027", "H 3.831 -1.517 -1.839"], "the products' complex": ["O -2.265 -1.005 0.463", "Ti -1.011 -1.914 -0.546", "O 0.663 -3.251 -1.633", "O -1.872 3.291 -0.535", "O 0.505 -1.610 0.599", "Ti 1.969 2.011 0.393", "O 0.372 1.798 -1.023", "O 0.652 0.859 1.654", "O 1.133 3.506 1.062", "O -1.120 -3.791 0.849", "O -2.095 -2.982 -1.569", "O 3.308 1.696 1.614", "O 2.323 0.020 -0.467", "O -0.607 -0.564 -1.763", "O -1.929 1.482 1.611", "O 3.016 2.759 -0.904", "H -3.211 -1.161 0.302", "H 0.351 -4.121 -1.929", "H 1.441 -3.430 -1.080", "H -0.422 2.364 -0.866", "H -0.296 1.181 1.682", "H -2.084 -3.947 -1.652", "H 2.789 2.847 -1.842", "H -1.974 -4.252 0.801", "H 0.576 -0.097 1.399", "H 0.926 -2.325 1.099", "H 3.138 1.390 2.518", "H -2.574 3.262 -1.204", "H -1.741 4.232 -0.339", "H 3.222 -0.298 -0.293", "H 1.706 -0.697 -0.147", "H -0.315 -0.788 -2.661", "H -2.016 2.142 0.890", "H 0.030 0.900 -1.289", "H -2.139 0.615 1.190", "H 0.535 3.478 1.825", "H -0.984 -3.600 1.791"]}, "run_times": ["search by a learned potential (OrbMol-v2) plus a model of solvation (37 atoms): 1,079 s on 32 vCPUs (AMD EPYC).", "convergence of saddles, with the descents to their ends, by B3LYP-D4 in C-PCM water, in PySCF, 4 runs (37 atoms): 774 to 2,146 s each on 16 vCPUs (AMD EPYC, Intel Xeon).", "relaxation of the lowest candidates by B3LYP-D4 in C-PCM water, in PySCF, 7 runs (37 atoms): 303 to 1,230 s each on 16 vCPUs (AMD EPYC, Intel Xeon).", "search by a learned potential (OrbMol-v2) plus a model of solvation, 5 runs (15 to 37 atoms): 144 to 1,112 s each on 16 vCPUs (AMD EPYC).", "vibrations by B3LYP-D4 in C-PCM water, in PySCF, 8 runs (37 atoms): 1,025 to 1,933 s each on 32 vCPUs (AMD EPYC, Intel Xeon).", "def2-TZVPD single points in PySCF, in four functionals in SMD water, and in ωB97M-V also in C-PCM and a vacuum, 9 runs (37 atoms): 823 to 1,856 s each on 16 vCPUs (AMD EPYC, Intel Xeon).", "relaxation of the lowest candidates by B3LYP-D4 in C-PCM water, in PySCF (15 atoms): 377 s on 8 vCPUs (Intel Xeon).", "vibrations by B3LYP-D4 in C-PCM water, in PySCF, 2 runs (15 to 22 atoms): 265 to 313 s each on 16 vCPUs (AMD EPYC).", "relaxation of the lowest candidates by B3LYP-D4 in C-PCM water, in PySCF, 3 runs (3 to 22 atoms): 17 to 239 s each on 4 vCPUs (AMD EPYC).", "search by a learned potential (OrbMol-v2) plus a model of solvation, 2 runs (3 to 9 atoms): 10 to 205 s each on 4 vCPUs (AMD EPYC, Intel Xeon).", "vibrations by B3LYP-D4 in C-PCM water, in PySCF, 2 runs (3 to 9 atoms): 7 to 149 s each on 4 vCPUs (AMD EPYC).", "def2-TZVPD single points in PySCF, in four functionals in SMD water, and in ωB97M-V also in C-PCM and a vacuum, 4 runs (3 to 22 atoms): 18 to 500 s each on 4 vCPUs (AMD EPYC, Intel Xeon)."]}